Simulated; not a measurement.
{"material": "TiN on Cd₂SeTe(001)", "family": "semiconductors under one contact", "design": {"semiconductor": "Cd2SeTe", "face": "(001)", "contact": "TiN"}, "name": "TiN on Cd₂SeTe(001)", "semiconductor": "Cd2SeTe", "semiconductor_face": "(001)", "contact": "TiN", "contact_structure": "rock salt", "contact_space_group": "Fm-3m", "spin": "none, so any magnetic order is left out", "terminating_element": null, "segregated_element": null, "method": "Periodic cells of alternating semiconductor and contact, each with two interfaces and its own orientation of the contact, which takes the strain. The learned potential PET-MAD chose each cell's endings and arrangement. Our DFT code then relaxed all but the semiconductor's middle in r²SCAN (PAW, 480 eV). A barrier joins r²SCAN's Fermi level to the bulk's HSE06 band edges through the electrostatic potential in that middle, with spin–orbit coupling in the valence edge. It and the interface energy are means of the cell's two interfaces. The interface energy is against the bulk semiconductor and the strained contact, whose strain energy is the learned potential's, at the chemical potentials given, which are in the middle of any range that is left free, and against the pure element for any added atoms. That with no reservoir has each cell at the potentials that favour it least, of those that the two crystals allow with the difference between the two mixed elements held as given. A relaxation has settled once its forces are under 0.12 eV/Å and the next step promises under 0.03 eV, or once they are under 0.35 eV/Å and two steps have gained under 0.03 eV.", "check_against_measurements": {"summary": "The calculated electron barriers were compared with 84 published values, for cleanly laid metals and a few silicides on 16 semiconductors, and their difference between two semiconductors under one contact was 0.42 eV off (root mean square), or 0.38 eV without two partly finished cases. Diamond, SiC, GaN and ZnO were then set aside, as their barriers had been 0.6 to 1.2 eV off in separate checks of changing the contact, and on the other eleven it was 0.30 eV off, against 0.58 eV for predicting none, with barriers that were 0.16 eV too low on average, and nearly 0.4 eV on ZnS, ZnTe and CdTe. The difference between two contacts on one III–V crystal was worse than predicting none, and so was that between two nitrides or other such compounds on Si or Ge. On Ge, counting a later comparison, six of the seven contacts that were calculated under 0.35 eV measure 0.49 to 0.60. The ordered alloys, InAs, GaSb, AlSb, AlP, BP, BAs, BeTe, CdSe, the polar faces of CdS, compound contacts on any of these but Si and Ge, hole barriers, interface energies and the effect of changing the face are unchecked.", "properties": {"electron barrier": {"bar": "missed, with an error in a change of 0.42 eV, against a bar of 0.40 and 1.50 for predicting no change, once two partly finished cases are counted", "least_change_taken_as_resolved": "0.45 eV"}}, "failed": {"a barrier's change between two contacts on one III–V crystal": "an error in a change of 0.22 eV, against a bar of 0.40 and 0.17 for predicting no change", "a barrier's change between two nitrides or other such compounds on Si or Ge": "an error in a change of 0.36 eV, against a bar of 0.40 and 0.26 for predicting no change"}}, "notes": ["with one cell, the barrier is that of the arrangement found, and another search could give a different one", "every interface is clean and at 0 K; the search lets the outer 3 to 4 Å of each crystal mix, which for a reactive metal can take up most or all of the contact, as that may be only 11 Å thick", "the search is short and can miss the lowest arrangement, and the barriers have no image lowering or band bending", "the k-mesh is shifted to leave out the zone's centre, so states at a band's very edge aren't sampled; a negative barrier means that the Fermi level lies in the band, and its size is rough", "VASP supplied the band edges' small steps from the k-mesh to the true extrema, and the spin–orbit shift", "the two mixed elements' chemical potentials differ as the energies of formation of CdSe and CdTe do, or as nearly as the contact allows", "Cd₂SeTe is an ordered crystal, which stands for the alloy with equal parts", "a parent compound's calculated gap is 0.2 to 0.4 eV too narrow, so this crystal's is probably narrower than the real alloy's"], "caution": "Some of these results are doubtful; see the notes after them.", "electron_barrier_eV": 0.14, "hole_barrier_eV": 0.96, "hse06_band_gap_eV": 1.1, "interface_energy_J_per_m2": 1.25, "interface_energy_with_no_reservoir_J_per_m2": 2.1, "values_are": "means over the cells", "cells_without_a_result": 0, "barrier_standard_error_eV": 0.19, "barrier_standard_error_is": "from the difference between a cell's two interfaces", "chemical_potentials_against_the_elements_eV": {"Cd": -0.55, "Se": -0.95, "Te": -0.55, "Ti": -1.95, "N": -1.95}, "cells": [{"contact_face": "(100)", "contact_strains_percent": [0.3, 0.2], "area_angstrom2": 81.0, "formula": "Cd32N60Se20Te17Ti63", "electron_barrier_eV": 0.14, "hole_barrier_eV": 0.96, "interface_energy_J_per_m2": 1.25, "rough_electron_barriers_at_the_semiconductors_upper_and_lower_faces_from_the_field_in_its_middle_eV": [-0.05, 0.33], "k_mesh": [4, 4, 1], "largest_force_eV_per_angstrom": 0.039, "relaxation_settled": true, "thickest_mixed_layer_angstrom": 0.0, "contact_atoms": 123, "contact_atoms_over_3.6_angstrom_from_the_semiconductors": 91, "structure_from_the_learned_potential": {"lattice_angstrom": [[9.0, 0.0, 0.0], [0.0, 9.002, 0.0], [0.903, -1.353, 43.45]], "species": ["N", "N", "Ti", "Ti", "Ti", "N", "Ti", "N", "N", "Ti", "N", "N", "Ti", "N", "Ti", "Ti", "Ti", "N", "Ti", "Ti", "Ti", "N", "N", "N", "Ti", "N", "N", "Ti", "Ti", "Ti", "Ti", "Ti", "N", "N", "Se", "Se", "Se", "Te", "Se", "Cd", "Cd", "Cd", "Cd", "Te", "Te", "Te", "Te", "Cd", "Cd", "Cd", "Cd", "Se", "Se", "Se", "Se", "Cd", "Cd", "Cd", "Cd", "Te", "Te", "Te", "Te", "Cd", "Cd", "Cd", "Cd", "Se", "Se", "Se", "Se", "Cd", "Cd", "Cd", "Cd", "Te", "Te", "Te", "Te", "Cd", "Cd", "Cd", "Cd", "Se", "Se", "Se", "Se", "Cd", "Cd", "Cd", "Cd", "Te", "Te", "Te", "Te", "Cd", "Cd", "Cd", "Cd", "Se", "Se", "Se", "Se", "Ti", "Ti", "N", "N", "N", "N", "N", "N", "Ti", "Ti", "N", "Ti", "Ti", "N", "Ti", "Ti", "Ti", "Ti", "Ti", "N", "Ti", "N", "Ti", "Ti", "Ti", "Ti", "N", "N", "N", "Ti", "N", "N", "N", "N", "Ti", "N", "N", "N", "N", "N", "N", "N", "N", "N", "Ti", "Ti", "Ti", "Ti", "Ti", "Ti", "Ti", "Ti", "Ti", "N", "N", "N", "N", "N", "N", "N", "N", "N", "Ti", "Ti", "Ti", "Ti", "Ti", "Ti", "Ti", "Ti", "Ti", "N", "N", "N", "N", "N", "N", "N", "N", "N", "Ti", "Ti", "Ti", "Ti", "Ti", "Ti", "Ti", "Ti", "Ti"], "cartesian_positions_angstrom": [[8.418, 7.27, -19.083], [5.391, 7.27, -19.077], [0.916, 2.783, -19.127], [3.896, 2.777, -19.121], [6.893, 8.794, -19.132], [8.407, 1.285, -19.063], [6.9, 5.736, -19.102], [2.408, 7.271, -19.033], [5.4, 1.282, -19.042], [0.931, 8.806, -19.087], [8.408, 4.266, -19.019], [5.399, 4.269, -19.019], [3.884, 8.811, -19.065], [2.404, 1.287, -19.002], [0.919, 5.737, -19.043], [3.886, 5.739, -19.038], [6.891, 2.789, -19.045], [2.404, 4.261, -18.974], [8.42, 7.282, -17.096], [5.396, 7.279, -17.083], [8.315, 1.201, -17.041], [6.924, 8.74, -17.05], [6.903, 5.849, -17.03], [0.869, 8.764, -17.008], [5.501, 1.185, -16.963], [6.897, 2.747, -16.98], [3.937, 8.761, -16.964], [2.413, 7.286, -16.922], [2.399, 1.093, -16.924], [2.399, 4.424, -16.912], [8.298, 4.363, -16.902], [5.503, 4.358, -16.893], [0.897, 5.795, -16.894], [3.91, 5.794, -16.886], [0.797, 2.734, -15.583], [3.965, 2.764, -15.552], [2.114, 8.162, -14.32], [6.895, 4.642, -14.266], [6.495, 0.376, -14.11], [3.959, 0.715, -13.382], [6.773, 7.058, -12.857], [7.012, 2.446, -12.376], [2.145, 6.98, -12.012], [0.46, 2.253, -11.116], [4.493, 2.245, -11.048], [4.632, 6.767, -10.895], [8.731, 6.777, -10.798], [8.942, 4.313, -9.332], [8.992, 0.198, -9.302], [4.423, 4.472, -9.245], [4.53, 0.086, -9.239], [6.774, 9.02, -7.78], [6.712, 4.473, -7.814], [2.257, 0.003, -7.802], [2.193, 4.505, -7.797], [6.75, 6.751, -6.324], [6.75, 2.25, -6.324], [2.25, 6.751, -6.324], [2.25, 2.25, -6.324], [0.0, 6.751, -4.631], [0.0, 2.25, -4.631], [4.5, 6.751, -4.631], [4.5, 2.25, -4.631], [0.0, 0.0, -2.94], [0.0, 4.501, -2.94], [4.5, 0.0, -2.94], [4.5, 4.501, -2.94], [6.75, 9.002, -1.47], [6.75, 4.501, -1.47], [2.25, 0.0, -1.47], [2.25, 4.501, -1.47], [6.75, 6.751, 0.0], [6.75, 2.25, 0.0], [2.25, 6.751, 0.0], [2.25, 2.25, 0.0], [0.0, 6.751, 1.693], [0.0, 2.25, 1.693], [4.5, 6.751, 1.693], [4.5, 2.25, 1.693], [0.0, 0.0, 3.384], [0.0, 4.501, 3.384], [4.5, 0.0, 3.384], [4.5, 4.501, 3.384], [6.75, 9.002, 4.854], [6.75, 4.501, 4.854], [2.25, 0.0, 4.854], [2.25, 4.501, 4.854], [6.75, 6.751, 6.324], [6.75, 2.25, 6.324], [2.25, 6.751, 6.324], [2.25, 2.25, 6.324], [0.01, 6.76, 8.087], [0.017, 2.178, 8.111], [4.497, 6.95, 7.954], [4.495, 2.311, 7.987], [4.938, 4.662, 9.355], [8.629, 4.479, 9.665], [4.64, 0.168, 9.77], [0.166, 8.965, 9.936], [6.795, 8.874, 11.156], [2.527, 8.658, 11.169], [6.571, 4.476, 11.31], [1.771, 4.421, 12.29], [6.319, 8.922, 13.687], [3.243, 8.922, 13.72], [4.793, 1.436, 13.723], [4.8, 7.408, 13.734], [7.831, 7.394, 13.804], [7.831, 1.452, 13.802], [4.775, 4.421, 13.803], [1.783, 1.436, 13.818], [6.311, 5.882, 13.806], [6.31, 2.96, 13.82], [1.773, 7.404, 13.847], [3.366, 6.0, 13.84], [3.369, 2.852, 13.853], [7.845, 4.418, 13.88], [0.24, 5.985, 13.898], [0.245, 2.854, 13.9], [0.319, 8.923, 13.911], [4.807, 1.399, 15.89], [4.808, 7.439, 15.888], [6.302, 8.921, 15.848], [4.779, 4.422, 15.905], [3.301, 8.921, 15.863], [1.823, 1.435, 15.923], [7.774, 1.418, 15.928], [1.822, 7.404, 15.928], [7.773, 7.422, 15.926], [6.297, 5.913, 15.879], [6.296, 2.926, 15.883], [3.31, 5.925, 15.883], [7.816, 4.418, 15.941], [3.311, 2.916, 15.887], [0.305, 8.922, 15.907], [0.303, 5.926, 15.915], [0.306, 2.912, 15.917], [1.81, 4.421, 16.035], [1.807, 4.418, 18.058], [1.808, 1.419, 18.054], [1.807, 7.423, 18.047], [7.803, 4.42, 18.053], [7.801, 1.418, 18.046], [7.8, 7.423, 18.042], [4.804, 4.419, 18.042], [4.805, 1.417, 18.037], [4.806, 7.424, 18.029], [6.3, 2.916, 18.006], [6.298, 8.923, 17.99], [6.3, 5.925, 18.004], [3.31, 2.914, 18.002], [3.309, 8.923, 18.002], [3.31, 5.928, 18.004], [0.3, 2.915, 18.02], [0.3, 8.924, 18.011], [0.299, 5.926, 18.018], [0.307, 2.919, 20.16], [0.306, 8.923, 20.148], [0.306, 5.921, 20.15], [6.303, 2.919, 20.153], [6.304, 8.922, 20.143], [6.303, 5.92, 20.143], [3.308, 2.919, 20.165], [3.308, 8.923, 20.155], [3.308, 5.92, 20.151], [4.806, 1.422, 20.161], [4.803, 7.422, 20.144], [4.804, 4.422, 20.154], [1.805, 1.42, 20.168], [1.808, 7.423, 20.15], [1.807, 4.421, 20.148], [7.804, 1.422, 20.148], [7.803, 7.424, 20.144], [7.802, 4.419, 20.15], [7.805, 1.423, 22.26], [7.806, 7.42, 22.228], [7.806, 4.423, 22.246], [4.802, 1.423, 22.275], [4.807, 7.422, 22.254], [4.806, 4.42, 22.272], [1.812, 1.424, 22.277], [1.809, 7.422, 22.25], [1.809, 4.42, 22.27], [3.308, 8.915, 22.32], [3.306, 5.921, 22.296], [3.306, 2.937, 22.338], [0.303, 8.923, 22.289], [0.31, 5.921, 22.279], [0.302, 2.927, 22.305], [6.304, 8.924, 22.295], [6.301, 5.922, 22.281], [6.306, 2.925, 22.302]]}, "structure_relaxed_in_r2scan": {"lattice_angstrom": [[9.0, 0.0, 0.0], [0.0, 9.002, 0.0], [0.886, -1.349, 43.39]], "species": ["N", "N", "Ti", "Ti", "Ti", "N", "Ti", "N", "N", "Ti", "N", "N", "Ti", "N", "Ti", "Ti", "Ti", "N", "Ti", "Ti", "Ti", "N", "N", "N", "Ti", "N", "N", "Ti", "Ti", "Ti", "Ti", "Ti", "N", "N", "Se", "Se", "Se", "Te", "Se", "Cd", "Cd", "Cd", "Cd", "Te", "Te", "Te", "Te", "Cd", "Cd", "Cd", "Cd", "Se", "Se", "Se", "Se", "Cd", "Cd", "Cd", "Cd", "Te", "Te", "Te", "Te", "Cd", "Cd", "Cd", "Cd", "Se", "Se", "Se", "Se", "Cd", "Cd", "Cd", "Cd", "Te", "Te", "Te", "Te", "Cd", "Cd", "Cd", "Cd", "Se", "Se", "Se", "Se", "Cd", "Cd", "Cd", "Cd", "Te", "Te", "Te", "Te", "Cd", "Cd", "Cd", "Cd", "Se", "Se", "Se", "Se", "Ti", "Ti", "N", "N", "N", "N", "N", "N", "Ti", "Ti", "N", "Ti", "Ti", "N", "Ti", "Ti", "Ti", "Ti", "Ti", "N", "Ti", "N", "Ti", "Ti", "Ti", "Ti", "N", "N", "N", "Ti", "N", "N", "N", "N", "Ti", "N", "N", "N", "N", "N", "N", "N", "N", "N", "Ti", "Ti", "Ti", "Ti", "Ti", "Ti", "Ti", "Ti", "Ti", "N", "N", "N", "N", "N", "N", "N", "N", "N", "Ti", "Ti", "Ti", "Ti", "Ti", "Ti", "Ti", "Ti", "Ti", "N", "N", "N", "N", "N", "N", "N", "N", "N", "Ti", "Ti", "Ti", "Ti", "Ti", "Ti", "Ti", "Ti", "Ti"], "cartesian_positions_angstrom": [[8.414, 7.267, -19.059], [5.41, 7.27, -19.044], [0.918, 2.773, -19.127], [3.913, 2.766, -19.118], [6.904, 8.83, -19.111], [8.418, 1.275, -19.024], [6.909, 5.695, -19.095], [2.414, 7.265, -19.006], [5.403, 1.272, -19.001], [0.963, 8.8, -19.089], [8.428, 4.268, -18.997], [5.394, 4.266, -18.99], [3.868, 8.805, -19.065], [2.412, 1.293, -18.973], [0.942, 5.735, -19.048], [3.886, 5.734, -19.061], [6.903, 2.797, -19.058], [2.415, 4.25, -18.952], [8.43, 7.274, -17.092], [5.403, 7.272, -17.074], [8.332, 1.201, -17.017], [6.936, 8.73, -17.032], [6.912, 5.845, -17.018], [0.866, 8.754, -17.014], [5.525, 1.177, -16.935], [6.91, 2.736, -16.99], [3.949, 8.751, -16.964], [2.418, 7.278, -16.928], [2.399, 1.055, -16.911], [2.403, 4.454, -16.912], [8.307, 4.354, -16.916], [5.527, 4.35, -16.898], [0.901, 5.796, -16.896], [3.923, 5.797, -16.9], [0.812, 2.736, -15.571], [3.961, 2.766, -15.564], [2.091, 8.189, -14.33], [6.898, 4.627, -14.244], [6.448, 0.4, -14.125], [3.923, 0.749, -13.371], [6.768, 7.072, -12.891], [7.009, 2.438, -12.382], [2.149, 6.97, -12.042], [0.439, 2.251, -11.091], [4.503, 2.255, -11.018], [4.632, 6.756, -10.904], [8.736, 6.77, -10.815], [8.933, 4.323, -9.321], [8.996, 0.178, -9.289], [4.42, 4.485, -9.218], [4.535, 0.074, -9.232], [6.777, 9.017, -7.77], [6.708, 4.475, -7.802], [2.263, -0.0, -7.79], [2.185, 4.508, -7.789], [6.75, 6.751, -6.324], [6.75, 2.25, -6.324], [2.25, 6.751, -6.324], [2.25, 2.25, -6.324], [0.0, 6.751, -4.631], [0.0, 2.25, -4.631], [4.5, 6.751, -4.631], [4.5, 2.25, -4.631], [0.0, 0.0, -2.94], [0.0, 4.501, -2.94], [4.5, 0.0, -2.94], [4.5, 4.501, -2.94], [6.75, 9.002, -1.47], [6.75, 4.501, -1.47], [2.25, 0.0, -1.47], [2.25, 4.501, -1.47], [6.75, 6.751, 0.0], [6.75, 2.25, 0.0], [2.25, 6.751, 0.0], [2.25, 2.25, 0.0], [0.0, 6.751, 1.693], [0.0, 2.25, 1.693], [4.5, 6.751, 1.693], [4.5, 2.25, 1.693], [0.0, 0.0, 3.384], [0.0, 4.501, 3.384], [4.5, 0.0, 3.384], [4.5, 4.501, 3.384], [6.75, 9.002, 4.854], [6.75, 4.501, 4.854], [2.25, 0.0, 4.854], [2.25, 4.501, 4.854], [6.75, 6.751, 6.324], [6.75, 2.25, 6.324], [2.25, 6.751, 6.324], [2.25, 2.25, 6.324], [0.02, 6.75, 8.1], [0.021, 2.221, 8.117], [4.495, 6.939, 7.964], [4.49, 2.299, 7.991], [4.934, 4.648, 9.381], [8.695, 4.495, 9.776], [4.637, 0.156, 9.793], [0.133, 8.989, 9.923], [6.787, 8.835, 11.173], [2.492, 8.743, 11.19], [6.56, 4.459, 11.338], [1.724, 4.419, 12.23], [6.311, 8.923, 13.706], [3.223, 8.923, 13.721], [4.784, 1.435, 13.75], [4.785, 7.404, 13.763], [7.828, 7.393, 13.82], [7.825, 1.448, 13.818], [4.743, 4.422, 13.823], [1.778, 1.455, 13.849], [6.304, 5.866, 13.804], [6.303, 2.972, 13.816], [1.771, 7.385, 13.866], [3.364, 6.005, 13.838], [3.365, 2.84, 13.845], [7.853, 4.42, 13.904], [0.235, 5.988, 13.88], [0.235, 2.851, 13.879], [0.33, 8.922, 13.91], [4.804, 1.393, 15.914], [4.795, 7.444, 15.916], [6.297, 8.921, 15.851], [4.774, 4.432, 15.918], [3.294, 8.924, 15.857], [1.819, 1.436, 15.943], [7.772, 1.428, 15.936], [1.83, 7.395, 15.944], [7.77, 7.418, 15.934], [6.292, 5.917, 15.858], [6.289, 2.927, 15.86], [3.303, 5.921, 15.864], [7.819, 4.416, 15.953], [3.305, 2.92, 15.863], [0.299, 8.922, 15.886], [0.297, 5.928, 15.888], [0.299, 2.912, 15.891], [1.796, 4.426, 16.045], [1.806, 4.415, 18.037], [1.802, 1.413, 18.047], [1.799, 7.439, 18.032], [7.786, 4.42, 18.032], [7.797, 1.421, 18.034], [7.798, 7.427, 18.028], [4.806, 4.415, 18.028], [4.794, 1.422, 18.036], [4.796, 7.428, 18.021], [6.304, 2.906, 18.003], [6.294, 8.931, 17.995], [6.291, 5.935, 18.006], [3.3, 2.918, 18.002], [3.308, 8.917, 18.016], [3.301, 5.931, 18.011], [0.294, 2.915, 18.024], [0.286, 8.929, 18.003], [0.305, 5.919, 18.024], [0.296, 2.922, 20.134], [0.295, 8.925, 20.124], [0.3, 5.922, 20.136], [6.299, 2.919, 20.125], [6.296, 8.923, 20.123], [6.295, 5.924, 20.13], [3.3, 2.924, 20.143], [3.305, 8.921, 20.137], [3.3, 5.927, 20.128], [4.796, 1.431, 20.14], [4.808, 7.418, 20.12], [4.797, 4.42, 20.129], [1.803, 1.423, 20.14], [1.794, 7.426, 20.123], [1.807, 4.42, 20.107], [7.796, 1.415, 20.132], [7.797, 7.42, 20.114], [7.789, 4.428, 20.114], [7.8, 1.422, 22.228], [7.801, 7.417, 22.197], [7.798, 4.43, 22.214], [4.793, 1.427, 22.25], [4.8, 7.418, 22.226], [4.799, 4.424, 22.232], [1.802, 1.425, 22.247], [1.794, 7.418, 22.219], [1.797, 4.423, 22.226], [3.301, 8.901, 22.269], [3.298, 5.926, 22.238], [3.294, 2.942, 22.288], [0.291, 8.92, 22.247], [0.301, 5.914, 22.234], [0.285, 2.933, 22.253], [6.304, 8.917, 22.249], [6.299, 5.925, 22.24], [6.312, 2.932, 22.253]]}}], "notes_on_the_results": {"notes": ["in cell 1 the two interfaces together are rich in the semiconductor's anions, as the search could choose among a face's endings and add atoms; a real contact with fewer to draw on could have another barrier", "at electron barriers under 0.14 eV the Fermi level is inside r²SCAN's own conduction band, whose electrons may hold the barrier up", "the search could add or remove atoms at the chemical potentials given, as if from a reservoir, and the interface energy includes what that gained; had the two crystals been their only source, with pure elements left over or the alloy's proportions shifted, the same cells would give 2.10 J/m², or less if those elements reacted in turn", "along (001) this ordered alloy is a stack of pure planes, and the search tried only three of each face's four endings, so which parent compound's layer meets the contact, and a surplus of up to a plane, may come from that limit or from only a slight preference"]}, "run_times": ["structure search with the learned potential PET-MAD, 4 runs (92 to 192 atoms): 405 to 1,114 s each on 16 vCPUs (AMD EPYC, Intel Xeon).", "r²SCAN relaxation in our DFT code (192 atoms): 369 s on 16 vCPUs (AMD EPYC).", "r²SCAN single point in our DFT code (192 atoms): 648 s on 60 vCPUs (AMD EPYC)."]}